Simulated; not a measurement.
{"material": "amorphous Si₅₄P₃₀Ti₁₆ oxide", "nominal_atomic_percent": {"O": 68.25, "P": 9.52, "Si": 17.14, "Ti": 5.08}, "how_its_cells_were_made": "The learned potential PET-MAD-S 1.6 cooled 6 melts of about 101 atoms (starting temperature 3700 to 4500 K) at 82 to 98 K/ps, with its pressure corrected to DFT's, to 45% of their starting temperature, and then to 300 K in a few ps. VASP, in r²SCAN+rVV10 without spin, then relaxed each glass's atoms and volume at 0 K. Springs kept the hot anions from pairing. So fast a quench leaves more disorder than a real glass has, and the composition may really crystallise or unmix.", "cells": 6, "density": {"method": "The volume that VASP's r²SCAN+rVV10 gave after the learned potential's quench.", "known_error": "It was 4% from the measured density (root mean square) in 45 oxide glasses and dense films.", "g_per_cm3": 2.48}, "thermal_conductivity": {"method": "Calculated by the harmonic theory of Allen and Feldman, in r²SCAN+rVV10 without spin, by our plane-wave PAW DFT code. That relaxed each cell's atoms again at its volume, to 0.003 eV/Å, and found its force constants by perturbation theory, at 500 eV and Γ. They were interpolated to 4×4×4 wavevectors, with the long-ranged forces of the Born charges. A mode's diffusivity sums its couplings to the others by the heat flux, and we gave that sum's delta function a Gaussian's standard deviation of 1.4 to 1.5 meV, which is four spacings of the lower half of the modes. The modes have Bose–Einstein statistics, and the structure is frozen at every temperature. Anharmonicity, the long free paths of sound waves, any electrons' heat and a film's interfaces are left out.", "known_error": "It usually reads low, and it failed its check on films. For about 55 bulk oxide glasses at room temperature, it gave a median 0.8 of the measured value, and 0.65 to 1.1 for eight in ten. About a quarter of those were measured as diffusivities, which we multiplied by our own heat capacities. For 19 oxide and nitride films the median was 0.8 too, but that range was 0.5 to 1.6, and it predicted the changes between one laboratory's films no better than assuming none. In–Zn and In–Ga–Zn oxides read 0.45 to 0.75, and no oxide of Hf or Zr could be checked. Other temperatures are nearly unchecked, and the cold values can be much lower still, as Si₃N₄'s was at 100 K.", "numerical_tests": "In tests on three to fourteen oxide cells each, other k-points, a higher cutoff or HSE06 moved the value at 300 K by under 2%. Twice the atoms moved Al₂O₃'s by 2%, and SiO₂'s by −1 ± 8%. VASP's force constants, with our own sum, agreed within 3% in two cells.", "cautions": ["Some of these results are doubtful; see the notes after them."], "at_300_k_w_per_m_k": 0.803, "its_standard_error_over_the_cells": 0.04, "by_cell_at_300_k_w_per_m_k": {"1": 0.901, "2": 0.86, "3": 0.803, "4": 0.849, "5": 0.644, "6": 0.761}, "thermal_diffusivity_at_300_k_mm2_per_s": 0.452, "by_temperature_w_per_m_k": {"100 K": 0.422, "150 K": 0.571, "200 K": 0.673, "250 K": 0.747, "300 K": 0.803, "400 K": 0.882, "500 K": 0.932, "600 K": 0.966}, "notes_on_the_results": {"cautions": ["In cell 6, some interpolated modes away from Γ are imaginary, and are left out."]}}, "minimum_thermal_conductivity": {"method": "Cahill and Pohl's formula, for comparison, with the speeds of sound from Voigt's averages of VASP's r²SCAN+rVV10 elastic constants. For those a learned potential proposed how the ions follow a strain.", "known_error": "For about 75 oxides and nitrides, the value at 300 K was a median 1.0 times the measured one, and 0.7 to 1.6 for eight in ten. Such cells' Young's moduli average about a fifth under the measured ones, so the speeds are probably a tenth low.", "longitudinal_and_transverse_speeds_km_per_s": [5.24, 3.17], "at_300_k_w_per_m_k": 0.98, "at_high_temperature_w_per_m_k": 1.1}, "thermodynamics": {"method": "Our harmonic sums over the same r²SCAN+rVV10 modes of our DFT code, at constant volume.", "known_error": "They weren't checked against measurements. They leave out anharmonicity, expansion, the glass transition and the configurational entropy.", "heat_capacity_j_per_g_k": {"100 K": 0.266, "150 K": 0.411, "200 K": 0.532, "250 K": 0.633, "300 K": 0.717, "400 K": 0.844, "500 K": 0.932, "600 K": 0.991}, "vibrational_entropy_at_300_k_j_per_k_and_mole_of_atoms": 15.0, "zero_point_energy_mev_per_atom": 101.0}, "vibrations": {"method": "Our sums over the same harmonic r²SCAN+rVV10 modes and Allen–Feldman diffusivities of our DFT code, with the cells pooled. A participation ratio is 1 where all atoms share a mode's energy equally.", "known_error": "They weren't checked against measurements. In four cells of various glasses, VASP's wavenumbers agreed within about 5 cm⁻¹ (root mean square). So small a cell describes the lowest band poorly, and overstates a localised mode's participation ratio.", "columns": ["per cent of the modes", "their mean diffusivity in mm²/s", "per cent of the conductivity at 300 K", "their mean participation ratio at Γ", "per cent of the infrared intensity at Γ, by the Born charges of every cell"], "by_wavenumber_per_cm": {"0 to 100": [7.1, 0.844, 21.4, 0.48, 0.1], "100 to 200": [11.9, 0.664, 27.7, 0.48, 0.5], "200 to 300": [12.3, 0.496, 19.8, 0.45, 2.0], "300 to 400": [12.8, 0.366, 13.7, 0.43, 5.8], "400 to 500": [11.1, 0.252, 7.1, 0.4, 10.0], "500 to 600": [6.9, 0.246, 3.6, 0.37, 4.1], "600 to 700": [5.5, 0.221, 2.1, 0.31, 3.2], "700 to 800": [5.9, 0.199, 1.6, 0.26, 6.0], "800 to 900": [4.7, 0.112, 0.6, 0.16, 6.9], "900 to 1000": [4.7, 0.162, 0.6, 0.13, 21.6], "1000 to 1100": [6.6, 0.219, 0.9, 0.21, 25.0], "1100 to 1200": [6.2, 0.256, 0.7, 0.19, 9.1], "1200 to 1300": [2.8, 0.192, 0.2, 0.1, 3.9], "1300 to 1400": [1.5, 0.041, 0.0, 0.04, 1.8]}}, "dielectric_response": {"method": "Perturbation theory in r²SCAN+rVV10 by our DFT code, on a shifted 2×2×2 mesh, with the ions' part from the harmonic modes at Γ. One soft mode can dominate that part in a cell, so these are medians over every cell.", "known_error": "These weren't themselves checked against measurements. In 356 oxide cells both constants were a median 2% above those of a method in VASP, whose static constant erred by about 25% against measured oxides. That one was 1.6 to 1.8 times too high for five of nine films with much La or Zr, and only 0.4 to 0.6 of the four highest measured constants, those of Nb₂O₅, SrTa₂O₆, LaLuO₃ and a bismuth borate.", "electronic_dielectric_constant": 2.52, "static_dielectric_constant": 5.47, "mean_born_charges_e": {"O": -1.7, "P": 3.66, "Si": 3.5, "Ti": 4.26}}, "run_times": ["r²SCAN+rVV10 relaxation, perturbation theory with a field and Allen–Feldman sums in our DFT code, 6 runs (97 to 104 atoms): 412 to 540 s each on 16 vCPUs (AMD EPYC)."]}